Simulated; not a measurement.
{"formula": "CrTa2Te6", "space_group": "C2/m", "property": "altermagnetism and spin splitting", "method": {"name": "r²SCAN+rVV10", "program": "dft", "known_error": "Its classing of a given order agreed with a second analysis for all 137 antiferromagnets in our tests, so it is as sure as the calculated order and structure."}, "notes": ["These values belong to the calculated collinear order, which may well not be the real one, and another order would have others.", "The values leave out spin–orbit coupling.", "The remaining notes are on the crystal's structure and ground state.", "r²SCAN+rVV10 can give a metal moments that are too large, or that the real one lacks, and can choose the wrong order."], "caution": "The crystal's structure or ground state is in some doubt; see the notes after the results.", "structure": {"cell": {"a": 14.792, "b": 3.736, "c": 18.824, "beta": 109.85}, "sites": [["Cr", "4i", 0.0015, 0, 0.755], ["Ta", "4i", 0.3116, 0, 0.5698], ["Ta", "4i", 0.3375, 0, 0.0879], ["Te", "4i", 0.02, 0, 0.9038], ["Te", "4i", 0.0351, 0, 0.3963], ["Te", "4i", 0.3085, 0, 0.9301], ["Te", "4i", 0.3251, 0, 0.4267], ["Te", "4i", 0.3608, 0, 0.2371], ["Te", "4i", 0.3613, 0, 0.7314]], "relaxed_in": "r²SCAN+rVV10", "starting_structure": "a calculated one from the Alexandria database"}, "values": {"is_altermagnet": false, "largest_spin_moment_within_a_sphere_μB": 3.0}, "ground_state": {"method": "r²SCAN+rVV10", "program": "dft", "energy_above_hull_meV_per_atom": 27, "magnetic_order": "antiferromagnetic", "kind_of_order_is_decided_in_this_method": false}, "notes_on_the_results": {"notes": ["In the calculated order, spins are parallel out to 8.68 Å, and opposed in all of the Cr–Cr pairs at 9.24 Å and in none at 9.28 Å. The real crystal's pattern can be another.", "It isn't an altermagnet, since a translation takes one spin's atoms to the other's, which makes the two spins' bands the same at every k-point. None of the orders that were searched is one.", "The remaining notes are on the crystal's structure and ground state.", "The crystal's relaxation began in space group C2/m with 9 atoms in the primitive cell, and didn't keep that symmetry.", "The magnetic order is undecided, since the lowest states are too close to rank with confidence."]}}